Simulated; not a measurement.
{"material": "monolayer SnSe on Os(10-10)", "family": "contacts to monolayer semiconductors", "design": {"channel": "SnSe", "contact": "Os", "face": "(10-10)"}, "system": "monolayer SnSe on Os(10-10)", "channel": "SnSe", "contact": "Os", "contact_structure": "hcp", "contact_face": "(10-10)", "method": "One unstrained sheet on a slab of the contact, relaxed in r²SCAN+rVV10 by our DFT code, with 0.1 eV of Gaussian smearing, from a structure that the learned potential PET-MAD had chosen and relaxed. The free sheet's HSE06 band edges, with spin–orbit shifts from r²SCAN in VASP, are placed by the electrostatic potential at the sheet's innermost atoms. The values are the cells' weighted mean.", "check_against_measurements": {"summary": "Against published spectra of 18 monolayers on clean conductors (such as those of Bruix et al.), hole barriers were 0.20 eV off (root mean square, and 0.64 at worst), and the change from one channel to another 0.13 eV off, while three monolayer transistors' electron barriers (Xing et al. and Liu et al.) were 0.16 to 0.63 eV under the calculated ones. The change from one contact to another is much less sure: in those spectra it was 0.23 eV off, no better than predicting no change (0.20), and in devices, mostly of thicker flakes that were calculated as one sheet, it was 0.34 eV off against 0.42, a gain that rests on one laboratory's series, with only 5 of 14 large calculated changes measured at half their size or more. One more measured contact gave no result, as its relaxation didn't settle. A later comparison, with one spectrum each of MoSSe, WSSe, PtTe₂, phosphorene, arsenene and PbI₂ (such as that of Sakano et al.), was worse: their hole barriers were 0.38 eV off (0.73 for phosphorene), and a change of channel 0.41 eV, against 0.73 for predicting none. Beyond those, only the dichalcogenides of Mo and W, PtSe₂, InSe and GaSe were compared. The other properties, the metallic compounds and most of the other contacts weren't.", "properties": {"electron barrier": {"bar": "missed, with an error of 0.23 eV in a change of contact in spectra, against 0.20 for predicting no change, though it met the bar in devices and, over all the spectra, for a change of channel", "least_change_taken_as_resolved": "0.45 eV"}, "hole barrier": {"bar": "missed, with an error of 0.23 eV in a change of contact in spectra, against 0.20 for predicting no change, though it met the bar in devices and, over all the spectra, for a change of channel", "least_change_taken_as_resolved": "0.45 eV"}}, "failed": {"a barrier's change between two contacts, against spectra": "an error in a change of 0.23 eV, against a bar of 0.40 and 0.20 for predicting no change, though it beat that against devices"}}, "limits": "This is an ideal, clean and static contact to an undoped sheet, unlike a metal that is evaporated straight onto one. The free sheet's edges are moved rigidly, which leaves out the contact's screening of the gap and the mixing of their states. Barriers read from transistors can be far lower. Only pure Fe, Co and Ni have spin, and no charge density wave is looked for, though a contact's free top layer can relax into one. The sheet can shift one thin slab's work function by up to about 0.3 eV.", "caution": "Some of these results are doubtful; see the notes after them.", "definitions": "The electron barrier is the sheet's conduction edge less the Fermi level, and the hole barrier the Fermi level less its valence edge. The spacing is between the two facing planes of atoms. The work of separation parts the two without letting either relax.", "free_sheet": {"structure": "puckered", "lattice_A": [4.163, 4.5], "ionisation_energy_eV": 4.752, "electron_affinity_eV": 3.206}, "values": {"electron_barrier_eV": 0.639, "hole_barrier_eV": 0.906, "work_function_of_slab_underside_eV": 5.178, "vacuum_level_change_on_adding_sheet_eV": -0.837, "rigid_work_of_separation_J_per_m2": 3.302, "spacing_between_outer_planes_A": 1.986}, "cells": [{"contact_thickness": "8 planes", "contact_strains": [0.0249, -0.029], "area_A2": 93.68, "weight": 0.5, "values": {"electron_barrier_eV": 0.642, "hole_barrier_eV": 0.903, "work_function_of_slab_underside_eV": 5.206, "vacuum_level_change_on_adding_sheet_eV": -0.865, "rigid_work_of_separation_J_per_m2": 3.317, "spacing_between_outer_planes_A": 1.985}, "largest_force_eV_per_A": 0.018, "structure_from_learned_potential": {"cell_A": [[-8.326, 4.5, 0.0], [-4.163, -9.0, 0.0], [0.0, 0.0, 27.791]], "symbols": ["Sn", "Sn", "Se", "Se", "Sn", "Sn", "Se", "Se", "Sn", "Sn", "Se", "Se", "Sn", "Sn", "Se", "Se", "Sn", "Sn", "Se", "Se", "Os", "Os", "Os", "Os", "Os", "Os", "Os", "Os", "Os", "Os", "Os", "Os", "Os", "Os", "Os", "Os", "Os", "Os", "Os", "Os", "Os", "Os", "Os", "Os", "Os", "Os", "Os", "Os", "Os", "Os", "Os", "Os", "Os", "Os", "Os", "Os", "Os", "Os", "Os", "Os", "Os", "Os", "Os", "Os", "Os", "Os", "Os", "Os", "Os", "Os", "Os", "Os", "Os", "Os", "Os", "Os", "Os", "Os", "Os", "Os", "Os", "Os", "Os", "Os"], "positions_A": [[-17.126, -7.604, 16.967], [-14.883, -5.626, 20.648], [-16.597, -7.74, 20.791], [-14.638, -5.767, 17.967], [-15.88, -3.799, 16.588], [-14.951, -1.296, 20.032], [-16.663, -3.412, 20.176], [-14.708, -0.73, 16.908], [-12.966, -7.425, 16.576], [-10.624, -6.381, 19.698], [-12.228, -8.388, 19.009], [-9.775, -6.235, 17.071], [-12.309, -3.11, 17.002], [-10.699, -0.808, 20.0], [-12.725, -2.841, 19.625], [-11.149, -0.638, 17.204], [-9.435, -3.616, 16.964], [-6.059, -1.76, 19.289], [-8.336, -3.275, 19.36], [-7.007, -1.132, 16.108], [-2.052, -4.484, 14.896], [-5.741, -6.774, 15.033], [0.007, 0.004, 14.706], [-3.604, -2.235, 14.703], [-7.307, -4.539, 14.752], [-5.187, -0.011, 14.739], [-8.837, -2.282, 14.748], [-6.76, 2.29, 14.908], [-11.457, -2.236, 13.974], [-2.582, 0.015, 13.957], [-9.374, 2.268, 13.942], [-4.67, -4.532, 13.977], [-4.168, 2.258, 13.956], [-6.237, -2.282, 13.976], [-9.889, -4.511, 13.945], [-7.805, 0.021, 13.974], [-9.627, -1.125, 12.428], [-4.944, -7.875, 12.428], [-7.546, 3.375, 12.428], [-2.862, -3.375, 12.428], [-6.505, -5.625, 12.428], [-4.423, -1.125, 12.428], [-8.066, -3.375, 12.428], [-5.984, 1.125, 12.428], [-10.668, -3.375, 11.641], [-1.821, -1.125, 11.641], [-8.586, 1.125, 11.641], [-3.903, -5.625, 11.641], [-3.383, 1.125, 11.641], [-5.464, -3.375, 11.641], [-9.107, -5.625, 11.641], [-7.025, -1.125, 11.641], [-8.847, -2.25, 10.032], [-4.163, -9.0, 10.032], [-6.765, 2.25, 10.032], [-2.082, -4.5, 10.032], [-5.724, -6.75, 10.032], [-3.643, -2.25, 10.032], [-7.286, -4.5, 10.032], [-5.204, 0.0, 10.032], [-9.888, -4.5, 9.232], [-9.367, 2.25, 9.232], [-7.806, 0.0, 9.232], [-11.449, -2.25, 9.232], [-2.602, 0.0, 9.232], [-4.684, -4.5, 9.232], [-4.163, 2.25, 9.232], [-6.245, -2.25, 9.232], [-8.066, -3.375, 7.676], [-7.546, 3.375, 7.676], [-5.984, 1.125, 7.676], [-9.627, -1.125, 7.676], [-4.944, -7.875, 7.676], [-2.862, -3.375, 7.676], [-6.505, -5.625, 7.676], [-4.423, -1.125, 7.676], [-9.107, -5.625, 7.0], [-8.586, 1.125, 7.0], [-7.025, -1.125, 7.0], [-10.668, -3.375, 7.0], [-1.821, -1.125, 7.0], [-3.903, -5.625, 7.0], [-3.383, 1.125, 7.0], [-5.464, -3.375, 7.0]]}, "structure_after_dft": {"cell_A": [[-8.326, 4.5, 0.0], [-4.163, -9.0, 0.0], [0.0, 0.0, 27.791]], "symbols": ["Sn", "Sn", "Se", "Se", "Sn", "Sn", "Se", "Se", "Sn", "Sn", "Se", "Se", "Sn", "Sn", "Se", "Se", "Sn", "Sn", "Se", "Se", "Os", "Os", "Os", "Os", "Os", "Os", "Os", "Os", "Os", "Os", "Os", "Os", "Os", "Os", "Os", "Os", "Os", "Os", "Os", "Os", "Os", "Os", "Os", "Os", "Os", "Os", "Os", "Os", "Os", "Os", "Os", "Os", "Os", "Os", "Os", "Os", "Os", "Os", "Os", "Os", "Os", "Os", "Os", "Os", "Os", "Os", "Os", "Os", "Os", "Os", "Os", "Os", "Os", "Os", "Os", "Os", "Os", "Os", "Os", "Os", "Os", "Os", "Os", "Os"], "positions_A": [[-16.916, -7.485, 17.126], [-14.806, -5.78, 20.635], [-16.519, -7.863, 20.703], [-14.583, -5.786, 17.935], [-15.809, -3.785, 16.522], [-14.788, -1.428, 19.838], [-16.508, -3.545, 20.066], [-14.503, -0.665, 16.843], [-12.94, -7.359, 16.508], [-10.518, -6.495, 19.707], [-12.267, -8.337, 18.971], [-9.737, -6.359, 17.065], [-12.117, -2.997, 16.874], [-10.518, -1.022, 20.002], [-12.554, -3.005, 19.525], [-11.018, -0.583, 17.254], [-9.213, -3.804, 16.871], [-6.016, -1.827, 19.382], [-8.317, -3.332, 19.315], [-7.001, -1.164, 16.12], [-2.079, -4.479, 14.847], [-5.71, -6.781, 14.94], [-0.002, -0.026, 14.732], [-3.615, -2.24, 14.719], [-7.341, -4.538, 14.77], [-5.197, -0.015, 14.746], [-8.826, -2.262, 14.741], [-6.724, 2.282, 14.862], [-11.44, -2.251, 13.978], [-2.598, 0.008, 13.933], [-9.375, 2.266, 13.924], [-4.674, -4.504, 13.99], [-4.163, 2.258, 13.961], [-6.227, -2.29, 13.976], [-9.908, -4.498, 13.951], [-7.802, 0.011, 13.97], [-9.627, -1.125, 12.453], [-4.944, -7.875, 12.453], [-7.546, 3.375, 12.453], [-2.862, -3.375, 12.453], [-6.505, -5.625, 12.453], [-4.423, -1.125, 12.453], [-8.066, -3.375, 12.453], [-5.984, 1.125, 12.453], [-10.668, -3.375, 11.658], [-1.821, -1.125, 11.658], [-8.586, 1.125, 11.658], [-3.903, -5.625, 11.658], [-3.383, 1.125, 11.658], [-5.464, -3.375, 11.658], [-9.107, -5.625, 11.658], [-7.025, -1.125, 11.658], [-8.847, -2.25, 10.049], [-4.163, -9.0, 10.049], [-6.765, 2.25, 10.049], [-2.082, -4.5, 10.049], [-5.724, -6.75, 10.049], [-3.643, -2.25, 10.049], [-7.286, -4.5, 10.049], [-5.204, 0.0, 10.049], [-9.888, -4.5, 9.249], [-9.367, 2.25, 9.249], [-7.806, 0.0, 9.249], [-11.449, -2.25, 9.249], [-2.602, 0.0, 9.249], [-4.684, -4.5, 9.249], [-4.163, 2.25, 9.249], [-6.245, -2.25, 9.249], [-8.066, -3.375, 7.69], [-7.546, 3.375, 7.69], [-5.984, 1.125, 7.69], [-9.627, -1.125, 7.69], [-4.944, -7.875, 7.69], [-2.862, -3.375, 7.69], [-6.505, -5.625, 7.69], [-4.423, -1.125, 7.69], [-9.107, -5.625, 7.004], [-8.586, 1.125, 7.004], [-7.025, -1.125, 7.004], [-10.668, -3.375, 7.004], [-1.821, -1.125, 7.004], [-3.903, -5.625, 7.004], [-3.383, 1.125, 7.004], [-5.464, -3.375, 7.004]]}}, {"contact_thickness": "10 planes", "contact_strains": [0.0249, -0.029], "area_A2": 93.68, "weight": 0.5, "values": {"electron_barrier_eV": 0.636, "hole_barrier_eV": 0.909, "work_function_of_slab_underside_eV": 5.15, "vacuum_level_change_on_adding_sheet_eV": -0.81, "rigid_work_of_separation_J_per_m2": 3.288, "spacing_between_outer_planes_A": 1.986}, "largest_force_eV_per_A": 0.019, "structure_from_learned_potential": {"cell_A": [[-8.326, 4.5, 0.0], [-4.163, -9.0, 0.0], [0.0, 0.0, 30.172]], "symbols": ["Sn", "Sn", "Se", "Se", "Sn", "Sn", "Se", "Se", "Sn", "Sn", "Se", "Se", "Sn", "Sn", "Se", "Se", "Sn", "Sn", "Se", "Se", "Os", "Os", "Os", "Os", "Os", "Os", "Os", "Os", "Os", "Os", "Os", "Os", "Os", "Os", "Os", "Os", "Os", "Os", "Os", "Os", "Os", "Os", "Os", "Os", "Os", "Os", "Os", "Os", "Os", "Os", "Os", "Os", "Os", "Os", "Os", "Os", "Os", "Os", "Os", "Os", "Os", "Os", "Os", "Os", "Os", "Os", "Os", "Os", "Os", "Os", "Os", "Os", "Os", "Os", "Os", "Os", "Os", "Os", "Os", "Os", "Os", "Os", "Os", "Os", "Os", "Os", "Os", "Os", "Os", "Os", "Os", "Os", "Os", "Os", "Os", "Os", "Os", "Os", "Os", "Os"], "positions_A": [[-17.125, -7.598, 19.356], [-14.884, -5.643, 23.01], [-16.597, -7.758, 23.172], [-14.67, -5.803, 20.33], [-15.88, -3.79, 18.975], [-14.942, -1.307, 22.386], [-16.664, -3.41, 22.571], [-14.702, -0.733, 19.287], [-12.964, -7.434, 18.95], [-10.631, -6.376, 22.067], [-12.233, -8.389, 21.391], [-9.784, -6.244, 19.444], [-12.294, -3.11, 19.381], [-10.693, -0.825, 22.379], [-12.71, -2.866, 22.007], [-11.153, -0.638, 19.584], [-9.418, -3.629, 19.334], [-6.061, -1.762, 21.68], [-8.336, -3.278, 21.737], [-7.009, -1.132, 18.488], [-2.056, -4.486, 17.272], [-5.74, -6.773, 17.41], [0.004, 0.004, 17.089], [-3.602, -2.234, 17.086], [-7.314, -4.54, 17.137], [-5.187, -0.01, 17.121], [-8.834, -2.278, 17.128], [-6.762, 2.289, 17.282], [-11.457, -2.237, 16.354], [-2.585, 0.017, 16.339], [-9.376, 2.267, 16.322], [-4.672, -4.53, 16.357], [-4.168, 2.256, 16.336], [-6.235, -2.285, 16.356], [-9.892, -4.509, 16.325], [-7.805, 0.022, 16.352], [-9.627, -1.125, 14.811], [-4.944, -7.875, 14.811], [-7.546, 3.375, 14.811], [-2.862, -3.375, 14.811], [-6.505, -5.625, 14.811], [-4.423, -1.125, 14.811], [-8.066, -3.375, 14.811], [-5.984, 1.125, 14.811], [-10.668, -3.375, 14.016], [-1.821, -1.125, 14.016], [-8.586, 1.125, 14.016], [-3.903, -5.625, 14.016], [-3.383, 1.125, 14.016], [-5.464, -3.375, 14.016], [-9.107, -5.625, 14.016], [-7.025, -1.125, 14.016], [-8.847, -2.25, 12.424], [-4.163, -9.0, 12.424], [-6.765, 2.25, 12.424], [-2.082, -4.5, 12.424], [-5.724, -6.75, 12.424], [-3.643, -2.25, 12.424], [-7.286, -4.5, 12.424], [-5.204, 0.0, 12.424], [-9.888, -4.5, 11.631], [-9.367, 2.25, 11.631], [-7.806, 0.0, 11.631], [-11.449, -2.25, 11.631], [-2.602, 0.0, 11.631], [-4.684, -4.5, 11.631], [-4.163, 2.25, 11.631], [-6.245, -2.25, 11.631], [-8.066, -3.375, 10.032], [-7.546, 3.375, 10.032], [-5.984, 1.125, 10.032], [-9.627, -1.125, 10.032], [-4.944, -7.875, 10.032], [-2.862, -3.375, 10.032], [-6.505, -5.625, 10.032], [-4.423, -1.125, 10.032], [-9.107, -5.625, 9.234], [-8.586, 1.125, 9.234], [-7.025, -1.125, 9.234], [-10.668, -3.375, 9.234], [-1.821, -1.125, 9.234], [-3.903, -5.625, 9.234], [-3.383, 1.125, 9.234], [-5.464, -3.375, 9.234], [-7.286, -4.5, 7.676], [-6.765, 2.25, 7.676], [-5.204, 0.0, 7.676], [-8.847, -2.25, 7.676], [-4.163, -9.0, 7.676], [-2.082, -4.5, 7.676], [-5.724, -6.75, 7.676], [-3.643, -2.25, 7.676], [-4.163, 2.25, 7.0], [-7.806, 0.0, 7.0], [-6.245, -2.25, 7.0], [-9.888, -4.5, 7.0], [-9.367, 2.25, 7.0], [-11.449, -2.25, 7.0], [-2.602, 0.0, 7.0], [-4.684, -4.5, 7.0]]}, "structure_after_dft": {"cell_A": [[-8.326, 4.5, 0.0], [-4.163, -9.0, 0.0], [0.0, 0.0, 30.172]], "symbols": ["Sn", "Sn", "Se", "Se", "Sn", "Sn", "Se", "Se", "Sn", "Sn", "Se", "Se", "Sn", "Sn", "Se", "Se", "Sn", "Sn", "Se", "Se", "Os", "Os", "Os", "Os", "Os", "Os", "Os", "Os", "Os", "Os", "Os", "Os", "Os", "Os", "Os", "Os", "Os", "Os", "Os", "Os", "Os", "Os", "Os", "Os", "Os", "Os", "Os", "Os", "Os", "Os", "Os", "Os", "Os", "Os", "Os", "Os", "Os", "Os", "Os", "Os", "Os", "Os", "Os", "Os", "Os", "Os", "Os", "Os", "Os", "Os", "Os", "Os", "Os", "Os", "Os", "Os", "Os", "Os", "Os", "Os", "Os", "Os", "Os", "Os", "Os", "Os", "Os", "Os", "Os", "Os", "Os", "Os", "Os", "Os", "Os", "Os", "Os", "Os", "Os", "Os"], "positions_A": [[-16.927, -7.484, 19.498], [-14.794, -5.817, 22.963], [-16.527, -7.88, 23.053], [-14.617, -5.805, 20.26], [-15.826, -3.751, 18.893], [-14.782, -1.445, 22.202], [-16.502, -3.555, 22.436], [-14.505, -0.659, 19.213], [-12.933, -7.389, 18.882], [-10.499, -6.495, 22.082], [-12.282, -8.319, 21.373], [-9.744, -6.35, 19.427], [-12.129, -3.002, 19.243], [-10.516, -1.043, 22.365], [-12.561, -3.032, 21.891], [-11.026, -0.584, 19.621], [-9.216, -3.794, 19.241], [-6.026, -1.817, 21.754], [-8.326, -3.325, 21.684], [-7.004, -1.164, 18.494], [-2.079, -4.479, 17.218], [-5.709, -6.777, 17.315], [-0.008, -0.029, 17.095], [-3.61, -2.236, 17.093], [-7.333, -4.538, 17.142], [-5.202, -0.018, 17.117], [-8.826, -2.261, 17.111], [-6.733, 2.284, 17.235], [-11.438, -2.255, 16.348], [-2.604, 0.013, 16.306], [-9.377, 2.267, 16.294], [-4.67, -4.503, 16.361], [-4.163, 2.261, 16.333], [-6.228, -2.288, 16.343], [-9.907, -4.498, 16.324], [-7.805, 0.012, 16.337], [-9.627, -1.125, 14.817], [-4.944, -7.875, 14.817], [-7.546, 3.375, 14.817], [-2.862, -3.375, 14.817], [-6.505, -5.625, 14.817], [-4.423, -1.125, 14.817], [-8.066, -3.375, 14.817], [-5.984, 1.125, 14.817], [-10.668, -3.375, 14.029], [-1.821, -1.125, 14.029], [-8.586, 1.125, 14.029], [-3.903, -5.625, 14.029], [-3.383, 1.125, 14.029], [-5.464, -3.375, 14.029], [-9.107, -5.625, 14.029], [-7.025, -1.125, 14.029], [-8.847, -2.25, 12.445], [-4.163, -9.0, 12.445], [-6.765, 2.25, 12.445], [-2.082, -4.5, 12.445], [-5.724, -6.75, 12.445], [-3.643, -2.25, 12.445], [-7.286, -4.5, 12.445], [-5.204, 0.0, 12.445], [-9.888, -4.5, 11.639], [-9.367, 2.25, 11.639], [-7.806, 0.0, 11.639], [-11.449, -2.25, 11.639], [-2.602, 0.0, 11.639], [-4.684, -4.5, 11.639], [-4.163, 2.25, 11.639], [-6.245, -2.25, 11.639], [-8.066, -3.375, 10.056], [-7.546, 3.375, 10.056], [-5.984, 1.125, 10.056], [-9.627, -1.125, 10.056], [-4.944, -7.875, 10.056], [-2.862, -3.375, 10.056], [-6.505, -5.625, 10.056], [-4.423, -1.125, 10.056], [-9.107, -5.625, 9.266], [-8.586, 1.125, 9.266], [-7.025, -1.125, 9.266], [-10.668, -3.375, 9.266], [-1.821, -1.125, 9.266], [-3.903, -5.625, 9.266], [-3.383, 1.125, 9.266], [-5.464, -3.375, 9.266], [-7.286, -4.5, 7.7], [-6.765, 2.25, 7.7], [-5.204, 0.0, 7.7], [-8.847, -2.25, 7.7], [-4.163, -9.0, 7.7], [-2.082, -4.5, 7.7], [-5.724, -6.75, 7.7], [-3.643, -2.25, 7.7], [-4.163, 2.25, 7.011], [-7.806, 0.0, 7.011], [-6.245, -2.25, 7.011], [-9.888, -4.5, 7.011], [-9.367, 2.25, 7.011], [-11.449, -2.25, 7.011], [-2.602, 0.0, 7.011], [-4.684, -4.5, 7.011]]}}], "notes_on_the_results": {"notes": ["in the first cell, the atoms of the sheet's lowest plane lie from 1.71 to 2.33 Å over the contact's top plane, and the barriers are means over places that differ by up to 0.54 eV", "in the second cell, the atoms of the sheet's lowest plane lie from 1.72 to 2.33 Å over the contact's top plane, and the barriers are means over places that differ by up to 0.53 eV", "a bond in the sheet has changed by over 10%, so the barriers only say where the free sheet's edges would lie"]}, "run_times": ["starting structure from the learned potential PET-MAD, 2 runs (84 to 100 atoms): 83 to 95 s each on 16 vCPUs (Intel Xeon).", "r²SCAN+rVV10 relaxation in our DFT code (84 atoms): 968 s on 16 vCPUs (AMD EPYC).", "r²SCAN+rVV10 single point in our DFT code, 2 runs (84 to 100 atoms): 170 to 193 s each on 60 vCPUs (AMD EPYC, Intel Xeon).", "r²SCAN+rVV10 single points on the whole and its two parts in our DFT code (84 atoms): 239 s on 16 vCPUs (AMD EPYC).", "r²SCAN+rVV10 relaxation in our DFT code (100 atoms): 582 s on 60 vCPUs (Intel Xeon).", "r²SCAN+rVV10 single points on the whole and its two parts in our DFT code (100 atoms): 155 s on 60 vCPUs (AMD EPYC)."]}